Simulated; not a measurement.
{"title": "Diffusion of Y through OsAl, by Al vacancies", "series": ["Guests in OsAl, on the Al site", "Y in intermetallic compounds, on a host atom's site"], "method": "Plane-wave PAW DFT in our DFT code, in a neutral periodic cell of the ideal crystal, of fixed size, at 0 K, with no zero-point energy or spin–orbit coupling. The learned potentials PET-MAD-S 1.6 and PET-OMat-S 1.0 proposed starting structures, and give none of the values. r²SCAN relaxed them with quicker settings: a 2×2×2 k-mesh, a smearing of 0.2 eV, coarser grids, larger cores for a host's late metals, and plane waves that fade out around 390 eV. r²SCAN's energies are single points at those structures, on a 5×5×5 mesh (interpolated from a coarser one) with that cutoff at 570 eV and a search for lower electronic and magnetic states, and are extrapolated from a smearing of 0.1 eV to none. PBEsol, RPBE and optB86b-vdW gave single points on the coarse mesh, with spin only where r²SCAN has moments and with those structures stretched to each one's own lattice, and take r²SCAN's correction for the mesh.", "search": "As the barrier was high, each potential led a search of its own. In the one that is kept, the potential found 13 forms and tried 52 paths between them. Over both, r²SCAN made 33 relaxations, screened the saddles that could matter by single points, and made 9 climbing-image elastic bands, from bent starts. No saddle's vibrations were calculated. The search allows one vacancy, within 5.4 Å of the guest, and at most one host atom on a wrong site, so it leaves out clusters of vacancies. This is diffusion through the perfect lattice, while in a real film grain boundaries are often much faster.", "definitions": "The migration barrier is the highest saddle of the lowest path found on which the guest can travel without end, over the defect's lowest form. The pair has to travel as a whole, so the vacancy must also get round the guest, or leave it and come back. A binding energy is positive where the two attract. The activation energies are the highest saddle over the lone guest on its site, with and without the cost of making the vacancy, and hold at low temperature while few guests are paired. But where a vacancy costs less than the binding energy, most guests on these sites are paired in equilibrium, so the one with equilibrium vacancies counts from the pair, and equals the migration barrier. Clusters aren't allowed for. A guest that prefers another sort of site has to pay that difference too. A removed host atom goes to a reservoir at either of two limits. Each is where the host meets that pure element (hexagonal close-packed Os; face-centred cubic Al) or, if that comes first, where the other element's vacancies cost nothing. Each method has its own limits, which are named as in r²SCAN. These are outer bounds, which ignore antisites, the host's other compounds and any that the guest would form. A relaxation volume is by how much the defect would swell a free crystal, and directions are on the conventional cell's three axes.", "known_errors": "Against measurements, the main method's activation energies with equilibrium vacancies, taken at a pure element's chemical potential or midway between the two and not at these records' narrower limits, were 51% off on average (2.25 eV, and at worst 101% too high, for Mo in MoSi₂) for 10 cases in TiC, ZrC, NbC, NiAl, MoSi₂, TiSi₂, CoSi₂ and TiN, and 9 were too high. That misses our mark for the values. The other functionals erred alike. The cell's size and the search's limits explain a part. The rest, which wasn't tested, is probably that real samples are off stoichiometry, and diffuse by clusters of defects or along boundaries. So diffusion in a real film may be many decades faster. The barrier wasn't checked apart from the other terms. In tests, a final mesh 1.6 times as dense moved 9 barriers by 0.01 eV on average (0.4% of their size, and 0.03 eV at most), and 21 vacancies' formation energies by 0.03 eV on average (1.4% of their size, and 0.13 eV at most). Cells of twice the size moved 14 barriers by 0.09 eV on average (3.0% of their size, and 0.39 eV at most), and 12 vacancies' formation energies by 0.07 eV on average (2.3% of their size, and 0.29 eV at most). VASP in our DFT code's place moved 7 barriers by 0.01 eV on average (0.3% of their size, and 0.02 eV at most), and 4 vacancies' formation energies by 0.01 eV on average (0.3% of their size, and 0.02 eV at most). The search can miss a lower path or form. Of 53 routes that a test searched again, twice as hard and with other potentials, 4 ended with a saddle or a resting form over 0.1 eV lower, and 2 with one that much higher, by up to 23% of the barrier. Binding energies are less sure in proportion. The denser mesh moved 7 of them by 0.03 eV on average (9% of their size, and 0.06 eV at most), and the larger cells moved 10 by 0.04 eV (10%, and 0.14 eV at most).", "doubts": ["Some of these results are doubtful; see the notes after them."], "host": {"name": "OsAl", "structure": "CsCl type", "space_group": "Pm-3m (221)", "r²SCAN lattice constants, Å": [2.998, 2.998, 2.998], "r²SCAN bulk modulus, GPa": 253, "supercell": "108 sites, at least 12.72 Å from their images", "formation energy, eV per atom": {"r²SCAN": -0.44, "PBEsol": -0.35, "RPBE": -0.36, "optB86b-vdW": -0.37}, "r²SCAN mean Bader charges, e": {"Os": -2.29, "Al": 2.29}, "r²SCAN chemical potentials, in eV from the pure elements'": {"Os-rich": {"Os": 0.0, "Al": -0.89}, "Al-rich": {"Os": -0.89, "Al": 0.0}}}, "values": {"migration barrier, eV": {"r²SCAN": 4.49, "PBEsol": 4.33, "RPBE": 4.01, "optB86b-vdW": 4.01}, "vacancy's formation energy, eV": {"against pure Al": {"r²SCAN": 3.09, "PBEsol": 3.01, "RPBE": 2.78, "optB86b-vdW": 2.98}, "Os-rich": {"r²SCAN": 2.2, "PBEsol": 2.31, "RPBE": 2.06, "optB86b-vdW": 2.25}, "Al-rich": {"r²SCAN": 3.09, "PBEsol": 3.01, "RPBE": 2.78, "optB86b-vdW": 2.98}}, "activation energy with equilibrium vacancies, eV": {"Os-rich": {"r²SCAN": 5.97, "PBEsol": 5.96, "RPBE": 5.4, "optB86b-vdW": 5.62}, "Al-rich": {"r²SCAN": 6.86, "PBEsol": 6.66, "RPBE": 6.12, "optB86b-vdW": 6.36}}, "the lone vacancy": "It rebuilds itself, which gains 1.41 eV in r²SCAN with the quicker settings. Empty or shared site: Os. An atom of Os stands on a site of Al.", "binding energy of the lowest pair, eV": {"r²SCAN": 0.73, "PBEsol": 0.68, "RPBE": 0.66, "optB86b-vdW": 0.63}, "activation energy at a fixed concentration of vacancies, eV": {"r²SCAN": 3.77, "PBEsol": 3.65, "RPBE": 3.34, "optB86b-vdW": 3.37}, "the path's highest hop that moves the guest": {"in which": "the guest moves 2.62 Å", "its top over the lowest pair, eV": {"r²SCAN": 3.35, "PBEsol": 3.26, "RPBE": 3.01, "optB86b-vdW": 3.1}}, "directions": "That barrier is for travel in all three dimensions.", "agreement": "r²SCAN, PBEsol, RPBE and optB86b-vdW put the migration barrier from 4.01 to 4.49 eV, a spread of 11% of r²SCAN's value."}, "rates": {"about": "Each is log₁₀ of a rate in s⁻¹, as ν exp(−E/kT) with that functional's energy. ν is 6.9 THz, the frequency in a sine-shaped well of the limiting hop's r²SCAN height, length and mass. That leaves out the entropy and the number of equivalent hops, which can add two or more decades, and an error of 0.1 eV is 0.75 decades at 400 °C.", "one pair's passages over the highest saddle": {"100 °C": {"r²SCAN": -47.8, "PBEsol": -45.6, "RPBE": -41.3, "optB86b-vdW": -41.3}, "400 °C": {"r²SCAN": -20.8, "PBEsol": -19.5, "RPBE": -17.2, "optB86b-vdW": -17.2}, "800 °C": {"r²SCAN": -8.3, "PBEsol": -7.5, "RPBE": -6.0, "optB86b-vdW": -6.0}}}, "the lowest form, in r²SCAN": {"form": "The guest is on a site of Al, 0.25 Å from its centre. Empty or shared site: Os (2.3 Å from the guest). An atom of Os (3.8 Å from the guest) stands on a site of Al.", "guest's nearest atoms' distances, Å": {"Os": [2.7, 2.71, 2.72, 2.77, 2.77, 2.77, 2.89], "Al": [2.94, 2.95, 2.95, 3.12, 3.12, 3.15]}, "guest's Bader charge, e": 1.51, "guest's Bader volume, Å³": 12.4, "guest's moment, μB": 0.0, "relaxation volume, Å³": 10.6, "atoms around the guest (x y z from it, Å)": "Os 1.76 1.44 1.46; Os -1.45 1.45 -1.77; Os -1.47 -1.76 1.47; Os 1.68 1.41 -1.68; Os 1.67 -1.69 1.42; Os -1.42 -1.69 -1.67; Os 1.67 -1.67 -1.67; Al 0.18 2.93 -0.16; Al -2.94 -0.19 -0.17; Al 0.18 -0.19 2.94; Al 3.12 -0.16 -0.13; Al 0.14 -0.16 -3.12; Al 0.16 -3.15 -0.15"}, "the highest saddle, in r²SCAN": {"on a hop in which": "an atom of Al moves 3.15 Å", "that atom's nearest atoms' distances, Å": {"Os": [2.36, 2.36, 2.36, 2.36]}, "guest's nearest atoms' distances, Å": {"Os": [2.72, 2.72, 2.76, 2.76, 2.76, 2.76, 2.77, 2.77], "Al": [3.0, 3.01, 3.05, 3.05, 3.09, 3.21]}, "guest's Bader charge, e": 1.5, "guest's Bader volume, Å³": 11.6, "guest's moment, μB": 0.0, "relaxation volume, Å³": 14.4, "atoms around the guest (x y z from it, Å)": "Os 1.57 -1.56 1.60; Os 1.57 -1.56 -1.60; Os -1.55 1.65 -1.59; Os -1.55 1.65 1.59; Os -1.64 -1.30 1.80; Os -1.64 -1.30 -1.80; Os 1.59 1.67 -1.54; Os 1.59 1.67 1.54; Al 3.00 0.06 0.00; Al -3.01 0.17 0.00; Al 0.09 0.16 -3.05; Al 0.09 0.16 3.05; Al 0.00 3.09 0.00; Al -1.52 -2.83 0.00"}, "path": {"about": "Energies here are r²SCAN's with the quicker settings, over form A, which is the lowest with the final ones. These hops can be repeated without end, and each round advances the guest by 1.73 Å along [1 1 1] on average.", "forms": {"A": {"energy, eV": 0.0, "form": "The guest is on a site of Al, 0.25 Å from its centre. Empty or shared site: Os (2.3 Å from the guest). An atom of Os (3.8 Å from the guest) stands on a site of Al."}, "B": {"energy, eV": 1.88, "form": "The guest is on a site of Al, 0.08 Å from its centre. Empty site: Al (4.2 Å from the guest)."}, "C": {"energy, eV": 2.04, "form": "The guest is on a site of Al, 0.19 Å from its centre. Empty site: Al (2.8 Å from the guest)."}}, "hops": [{"from": "A", "to": "B", "in which": "an atom of Os moves 2.04 Å", "top, eV": 2.17}, {"from": "B", "to": "C", "in which": "an atom of Al moves 3.15 Å", "top, eV": 4.57}, {"from": "C", "to": "C", "in which": "the guest moves 2.62 Å", "top, eV": 3.47}, {"from": "C", "to": "B", "in which": "an atom of Al moves 3.15 Å", "top, eV": 4.57}, {"from": "B", "to": "A", "in which": "an atom of Os moves 2.04 Å", "top, eV": 2.17}]}, "notes_on_the_results": {"doubts": ["A host atom's hop limits the path, and atoms can take wrong sites well under its top. Cycles with two host atoms on wrong sites weren't tried, so the barrier is an upper bound."]}, "run_times": ["r²SCAN relaxation of the perfect supercell, in our DFT code (108 atoms): 31 s on 16 vCPUs (AMD EPYC).", "r²SCAN single points at the full cutoff, on the fine mesh with a search for lower electronic states, and on the coarse mesh, in our DFT code, 7 runs (107 to 108 atoms): 37 to 50 s each on one H100.", "single points in PBEsol, RPBE, optB86b-vdW, in our DFT code, 4 runs (107 to 108 atoms): 10 to 22 s each on one H100.", "relaxations of a reference crystal or molecule in each functional, in our DFT code, 8 runs (1 to 2 atoms): 6 to 21 s each on 8 vCPUs (AMD EPYC, Intel Xeon).", "a search for forms and paths with the learned potential PET-MAD-S 1.6, which only proposes structures (107 atoms): 731 s on 8 vCPUs (Intel Xeon).", "a stretch of the search for the lowest path, which is many r²SCAN relaxations and elastic bands, in our DFT code, 2 runs (107 atoms): 90 to 161 s each on one H100.", "a search for forms and paths with the learned potential PET-OMat-S 1.0, which only proposes structures (107 atoms): 686 s on 8 vCPUs (Intel Xeon).", "a search for single sites' forms with the learned potential PET-MAD-S 1.6, which only proposes structures, 2 runs (107 to 108 atoms): 99 to 162 s each on 4 vCPUs (AMD EPYC, Intel Xeon).", "r²SCAN relaxations of one site, in our DFT code, 2 runs (107 to 108 atoms): 42 to 82 s each on 8 vCPUs (AMD EPYC, AMD EPYC 9755)."]}